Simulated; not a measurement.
{"formula": "La2Mn3Sb3O14", "space_group": "C2/m", "property": "a calculation that gave no result", "of": {"calculation": "magnetocrystalline anisotropy", "settings": {"functional": "r2SCAN", "self-consistent": false}}, "method": {"name": "magnetocrystalline anisotropy, for the crystal as relaxed in r²SCAN+U (U = 1.7 eV on Mn)", "program": "dft"}, "notes": ["The remaining notes are on the crystal's structure and ground state.", "In our tests on oxides of divalent Mn or Ni, the gap in r²SCAN with a U was mostly too narrow, by up to 1.8 eV.", "r²SCAN+U can choose the wrong magnetic order, or give one to a crystal that really has none."], "caution": "The crystal's structure or ground state is in some doubt; see the notes after the results.", "structure": {"cell": {"a": 12.683, "b": 7.364, "c": 7.272, "beta": 124.67}, "sites": [["La", "2a", 0, 0, 0], ["La", "2c", 0, 0, 0.5], ["Mn", "2b", 0, 0.5, 0], ["Mn", "4f", 0.25, 0.25, 0.5], ["Sb", "2d", 0, 0.5, 0.5], ["Sb", "4e", 0.25, 0.25, 0], ["O", "4i", 0.1452, 0, 0.398], ["O", "4i", 0.1749, 0, 0.9169], ["O", "4i", 0.4321, 0, 0.6849], ["O", "8j", 0.1241, 0.3005, 0.6731], ["O", "8j", 0.1287, 0.2908, 0.076]], "relaxed_in": "r²SCAN+U (U = 1.7 eV on Mn)", "starting_structure": "a calculated one from the Materials Project"}, "ground_state": {"method": "r²SCAN+U", "program": "dft", "energy_above_hull_meV_per_atom": 46, "magnetic_order": "ferrimagnetic", "kind_of_order_is_decided_in_this_method": false}, "notes_on_the_results": {"notes": ["The anisotropy is not settled, since the spins' response to spin–orbit coupling comes out unstable. An unstable response may be the method's fault, or the calculated collinear order may be no minimum.", "The remaining notes are on the crystal's structure and ground state.", "The magnetic order is undecided, since the lowest states are too close to rank with confidence.", "The gap depends on the order: in r²SCAN+U and on the same k-points, another state, with opposed spins and no net moment, has a gap that is 0.16 eV wider."]}, "run_times": {"this_calculation": ["r²SCAN single point with force-theorem magnetic anisotropy, stopped by an error, 3 runs (22 atoms, 36 k-points, spin-polarised): 45 to 79 s each on 16 vCPUs (AMD EPYC), summing to 2.9 min."]}}